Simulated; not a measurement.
{"material": "amorphous SiO₂/largely crystalline HfO₂ with an oxide layer of 75% Ga and 25% W", "family": "dipole layers between amorphous silica and largely crystalline hafnia", "design": {"dopant": "W", "codopant": "Ga", "share": 75}, "added_cations_1e14_per_cm2": {"Ga": 5.44, "W": 1.81}, "method": "Learned potentials made this structure. NEP89 quenched the two films, and PET-MAD relaxed them, and then, with every mass set to 25 u, melted the middle of the stack at 5000 K, held it at 3200 K for 4.5 ps, cooled it to 1400 K in 9 ps and then to 100 K, and relaxed it. r²SCAN at 500 eV (PAW, Γ point, dipole correction) then relaxed it for up to 12 steps, towards 0.12 eV/Å. Atoms tagged 0 stayed where the potentials put them, and those tagged 2 moved as one body. The undoped stacks' and crystalline oxides' values were calculated beforehand in the DFT code, with the same PAW files. A threshold shift is the vacuum step of a blank, which is the same stack with a layer of HfO₂, less this stack's.", "check_against_measurements": "This method missed its check: for six elements, differences between mean shifts were 0.32 V off, where 0.25 was allowed and predicting no change gives 0.44. That supports a large change's direction, and not its size. The other quantities are unchecked. No measured shift was compared for Ga. No measured shift was compared for W.", "limits": "There is no silicon channel, gate metal or fixed charge, and the layer was put at the interface by hand. The potentials have no explicit long-range electrostatics. PET-MAD's energies favour large dipoles more than r²SCAN's do, so it probably exaggerates differences between layers. The slab's free faces can set its gap. The melt's height is fixed by an assumed volume for each oxide, which the added thickness mostly repeats.", "note": "This is one small glass. Its step scatters from glass to glass by 0.6 to 1.2 V, depending on the layer, so only the mean of many is a prediction. A state's shares are as the DFT code divides it among the atoms, and another division would give other shares.", "zero_of_the_shifts": "The blank only adds HfO₂ to HfO₂, which should shift nothing, yet its vacuum step lies 0.26 ± 0.05 V from that of the stack with no layer, for an unknown cause. So the zero of these shifts is unsure by about that much, and those from the blank were mostly more negative than the measured ones.", "threshold_shift_of_all_cells_V": {"mean": 0.185, "standard_error": 0.071, "cells": 127, "mean_from_the_stack_with_no_layer": 0.453}, "r2SCAN": {"vacuum_step_hafnia_less_silica_eV": -2.199, "slab_gap_eV": 3.413, "highest_filled_state_shares": {"O": 0.94, "Si": 0.0, "Hf": 0.0, "W": 0.01, "Ga": 0.05}, "lowest_empty_state_shares": {"O": 0.4, "Si": 0.0, "Hf": 0.17, "W": 0.41, "Ga": 0.02}, "threshold_shift_V": 0.539, "largest_force_left_eV_per_angstrom": 0.081, "dopants": {"Ga": {"effective_coordination_number": 3.78, "oxygen_bond_angstrom": 1.852, "share_of_its_oxygens_on_Si": 0.11, "share_of_its_oxygens_on_Hf": 0.61}, "W": {"effective_coordination_number": 3.82, "oxygen_bond_angstrom": 1.794, "share_of_its_oxygens_on_Si": 0.0, "share_of_its_oxygens_on_Hf": 0.56}}, "Si_O_Si_bridges": 47, "oxygens_on_one_Si": 2, "O_O_bonds": 0}, "structure_from_the_learned_potentials": {"cell_angstrom": [10.5, 10.5, 29.0], "elements": "O O O O O O Si O O O O Si O Si O O O O O O Si Si O O O Si O O Si Si O O Si O O O Si Si O O O Si O Si O Si O O O O O Si Si Si O O Si Si O Si O Si O Si O O O Si O O O Si O Hf Hf O O Hf O Hf Hf O O Hf O O Hf O O O O O Hf Hf Hf O O O O O O Hf O Hf O O O Hf O Hf O Hf Hf Hf O O Hf O O O O O O Hf O O O O O O O O Hf O O O Hf Hf O O Hf Hf O O O W Ga O O O O O O O O W O O Ga Ga O O Ga Ga O Ga O", "tags": "01110010100100101010101110010100001011001011010001100111001001001101110112221122112222222111111122212222122211122111112121111222112112212122211111111111111111111111111", "positions_angstrom": [[5.513, 0.102, 5.444], [9.622, 0.624, 9.744], [10.457, 6.392, 11.983], [6.34, 6.917, 10.073], [1.048, 9.253, 6.207], [4.401, 6.578, 8.332], [4.309, 3.594, 9.549], [0.268, 1.223, 5.402], [3.69, 2.419, 15.274], [9.171, 1.807, 7.389], [7.974, 6.078, 5.274], [3.232, 2.626, 11.867], [6.774, 4.021, 6.253], [9.333, 6.546, 8.016], [7.827, 0.298, 11.855], [2.059, 8.61, 8.521], [9.211, 8.722, 10.933], [5.366, 3.629, 8.334], [9.324, 6.533, 9.613], [2.837, 3.448, 8.894], [5.19, 7.624, 9.22], [8.251, 4.642, 6.053], [4.38, 4.914, 10.502], [7.992, 6.559, 11.977], [3.878, 3.827, 12.814], [6.03, 10.327, 8.458], [4.247, 4.987, 6.29], [6.239, 0.043, 10.004], [10.263, 1.562, 8.541], [2.582, 8.774, 10.048], [8.074, 7.434, 7.461], [4.642, 2.486, 6.035], [9.298, 1.867, 5.768], [9.106, 3.44, 5.331], [10.329, 0.169, 12.31], [2.879, 0.58, 5.943], [6.352, 10.16, 11.581], [1.415, 6.333, 11.296], [4.71, 0.629, 7.917], [7.489, 8.835, 5.347], [4.994, 0.137, 12.296], [4.408, 0.924, 6.327], [2.708, 10.175, 10.854], [3.365, 10.401, 12.362], [7.22, 0.104, 7.404], [4.124, 5.301, 12.069], [5.75, 8.758, 8.22], [9.016, 5.047, 7.442], [2.831, 7.26, 6.386], [2.882, 1.389, 12.795], [1.828, 3.129, 11.253], [1.318, 0.357, 6.323], [1.547, 7.996, 7.113], [1.506, 3.732, 9.786], [2.697, 6.029, 12.221], [1.54, 7.862, 10.833], [7.268, 7.373, 6.028], [4.265, 6.544, 6.71], [6.41, 8.614, 12.021], [5.257, 3.793, 6.722], [1.049, 0.831, 7.86], [6.497, 7.052, 11.686], [5.643, 7.14, 6.068], [7.098, 10.354, 5.792], [4.338, 2.393, 10.67], [4.098, 8.217, 10.243], [0.276, 7.023, 7.396], [9.276, 10.343, 11.157], [5.395, 6.187, 12.494], [0.231, 2.998, 9.144], [8.124, 0.929, 5.13], [9.263, 7.105, 11.13], [9.454, 2.096, 19.452], [0.478, 1.893, 23.439], [0.478, 7.148, 23.437], [5.73, 3.046, 23.861], [4.048, 7.696, 18.3], [5.767, 3.645, 18.626], [9.232, 8.298, 23.862], [9.229, 9.733, 22.333], [0.514, 0.802, 19.802], [9.204, 10.099, 20.201], [2.223, 8.296, 23.863], [7.478, 7.15, 23.442], [7.477, 0.644, 21.853], [3.977, 0.644, 21.85], [2.228, 4.482, 22.34], [5.728, 8.298, 23.87], [9.228, 5.856, 23.811], [5.794, 4.768, 20.253], [2.215, 2.022, 19.897], [2.171, 7.281, 19.969], [3.639, 0.836, 16.576], [2.294, 8.698, 18.378], [7.622, 0.975, 19.683], [9.317, 7.285, 19.624], [7.481, 3.37, 22.046], [3.978, 5.895, 21.855], [0.481, 5.887, 21.858], [7.883, 0.016, 17.883], [0.48, 3.361, 22.048], [3.977, 7.146, 23.442], [5.725, 0.606, 23.807], [2.227, 9.731, 22.332], [5.816, 2.105, 20.018], [0.478, 8.611, 22.039], [2.231, 5.854, 23.812], [5.73, 4.487, 22.336], [1.322, 4.117, 14.15], [4.074, 1.006, 19.809], [7.157, 7.953, 18.444], [5.728, 9.734, 22.338], [9.232, 4.484, 22.339], [7.466, 6.285, 19.765], [5.646, 7.238, 20.264], [9.127, 4.805, 20.127], [2.396, 3.549, 18.453], [5.826, 10.079, 20.128], [2.226, 3.043, 23.868], [6.964, 2.836, 15.574], [3.978, 3.369, 22.051], [4.002, 5.422, 14.816], [2.296, 4.753, 20.196], [3.93, 6.21, 19.801], [2.248, 4.379, 16.6], [9.227, 0.603, 23.806], [3.979, 8.618, 22.053], [0.477, 0.637, 21.854], [2.547, 9.601, 16.38], [7.345, 2.382, 18.051], [7.477, 5.896, 21.858], [0.861, 7.229, 17.874], [9.008, 8.776, 18.193], [9.228, 3.046, 23.866], [5.726, 5.856, 23.81], [4.188, 2.293, 18.085], [7.478, 1.9, 23.435], [0.5, 6.063, 19.689], [7.477, 8.618, 22.051], [2.227, 0.601, 23.804], [3.977, 1.896, 23.436], [9.112, 3.754, 18.12], [2.15, 9.937, 20.105], [4.004, 10.21, 18.308], [9.452, 2.7, 13.73], [2.942, 4.081, 14.991], [10.486, 6.799, 16.165], [1.054, 7.414, 14.873], [8.253, 0.435, 14.983], [9.748, 5.026, 16.206], [7.383, 4.941, 18.19], [0.298, 10.121, 18.078], [4.089, 4.796, 18.343], [0.5, 4.374, 18.485], [1.847, 1.724, 17.306], [7.323, 1.297, 16.245], [1.344, 5.328, 10.007], [0.507, 0.165, 14.992], [9.721, 0.933, 13.823], [5.538, 8.634, 18.976], [9.591, 2.289, 16.618], [2.893, 9.367, 13.467], [0.341, 0.899, 16.648], [1.652, 9.091, 14.771], [5.675, 0.544, 16.223], [10.119, 3.788, 14.923], [9.164, 8.011, 16.475]]}, "structure_after_r2SCAN": {"cell_angstrom": [10.5, 10.5, 29.0], "elements": "O O O O O O Si O O O O Si O Si O O O O O O Si Si O O O Si O O Si Si O O Si O O O Si Si O O O Si O Si O Si O O O O O Si Si Si O O Si Si O Si O Si O Si O O O Si O O O Si O Hf Hf O O Hf O Hf Hf O O Hf O O Hf O O O O O Hf Hf Hf O O O O O O Hf O Hf O O O Hf O Hf O Hf Hf Hf O O Hf O O O O O O Hf O O O O O O O O Hf O O O Hf Hf O O Hf Hf O O O W Ga O O O O O O O O W O O Ga Ga O O Ga Ga O Ga O", "tags": "01110010100100101010101110010100001011001011010001100111001001001101110112221122112222222111111122212222122211122111112121111222112112212122211111111111111111111111111", "positions_angstrom": [[5.513, 0.102, 5.444], [9.681, 0.637, 9.778], [10.519, 6.416, 11.994], [6.389, 6.921, 10.041], [1.048, 9.253, 6.207], [4.401, 6.578, 8.332], [4.312, 3.593, 9.538], [0.268, 1.223, 5.402], [4.304, 2.452, 15.303], [9.171, 1.807, 7.389], [7.974, 6.078, 5.274], [3.297, 2.665, 11.891], [6.774, 4.021, 6.253], [9.333, 6.546, 8.016], [7.932, 0.32, 11.885], [2.059, 8.61, 8.521], [9.332, 8.766, 11.002], [5.366, 3.629, 8.334], [9.353, 6.586, 9.617], [2.837, 3.448, 8.894], [5.214, 7.614, 9.209], [8.251, 4.642, 6.053], [4.403, 4.927, 10.468], [8.049, 6.619, 11.972], [4.012, 3.862, 12.813], [6.03, 10.327, 8.458], [4.247, 4.987, 6.29], [6.341, 0.082, 9.98], [10.263, 1.562, 8.541], [2.631, 8.792, 10.038], [8.074, 7.434, 7.461], [4.642, 2.486, 6.035], [9.298, 1.867, 5.768], [9.106, 3.44, 5.331], [10.486, 0.222, 12.339], [2.879, 0.58, 5.943], [6.467, 10.211, 11.552], [1.47, 6.352, 11.293], [4.71, 0.629, 7.917], [7.489, 8.835, 5.347], [5.136, 0.262, 12.263], [4.408, 0.924, 6.327], [2.811, 10.207, 10.833], [3.524, 10.449, 12.316], [7.22, 0.104, 7.404], [4.19, 5.333, 12.023], [5.75, 8.758, 8.22], [9.016, 5.047, 7.442], [2.831, 7.26, 6.386], [2.983, 1.41, 12.816], [1.889, 3.172, 11.292], [1.318, 0.357, 6.323], [1.547, 7.996, 7.113], [1.52, 3.734, 9.807], [2.752, 6.022, 12.213], [1.607, 7.885, 10.85], [7.268, 7.373, 6.028], [4.265, 6.544, 6.71], [6.446, 8.656, 11.972], [5.257, 3.793, 6.722], [1.049, 0.831, 7.86], [6.559, 7.094, 11.646], [5.643, 7.14, 6.068], [7.098, 10.354, 5.792], [4.366, 2.412, 10.672], [4.135, 8.208, 10.242], [0.276, 7.023, 7.396], [9.388, 10.387, 11.22], [5.455, 6.22, 12.436], [0.248, 2.989, 9.172], [8.124, 0.929, 5.13], [9.335, 7.148, 11.141], [10.229, 2.265, 19.641], [1.253, 2.087, 23.619], [1.254, 7.342, 23.617], [6.506, 3.24, 24.041], [4.826, 7.884, 18.487], [6.528, 3.813, 18.81], [10.007, 8.491, 24.042], [10.004, 9.926, 22.513], [1.291, 0.976, 19.967], [9.98, 10.281, 20.388], [2.999, 8.489, 24.043], [8.253, 7.343, 23.622], [8.253, 0.837, 22.033], [4.753, 0.837, 22.031], [3.004, 4.676, 22.52], [6.504, 8.491, 24.05], [10.004, 6.049, 23.991], [6.562, 4.945, 20.434], [2.983, 2.204, 20.071], [2.944, 7.471, 20.139], [4.34, 0.996, 16.725], [3.046, 8.869, 18.557], [8.405, 1.156, 19.871], [10.087, 7.457, 19.825], [8.257, 3.564, 22.226], [4.754, 6.088, 22.035], [1.257, 6.08, 22.038], [8.659, 0.183, 18.082], [1.255, 3.554, 22.228], [4.753, 7.339, 23.622], [6.501, 0.799, 23.987], [3.003, 9.924, 22.512], [6.57, 2.281, 20.198], [1.254, 8.804, 22.219], [3.006, 6.047, 23.992], [6.505, 4.68, 22.516], [1.834, 4.213, 14.414], [4.829, 1.183, 19.971], [7.934, 8.112, 18.647], [6.503, 9.928, 22.518], [10.007, 4.678, 22.52], [8.236, 6.456, 19.955], [6.417, 7.417, 20.47], [9.899, 4.984, 20.307], [3.162, 3.724, 18.621], [6.576, 10.255, 20.282], [3.002, 3.236, 24.049], [7.743, 3.0, 15.797], [4.754, 3.562, 22.231], [4.571, 5.454, 14.786], [3.07, 4.948, 20.376], [4.702, 6.391, 19.982], [3.033, 4.45, 16.748], [10.003, 0.797, 23.986], [4.755, 8.811, 22.233], [1.253, 0.83, 22.034], [3.252, 9.762, 16.48], [8.121, 2.553, 18.261], [8.253, 6.09, 22.038], [1.606, 7.362, 18.064], [9.779, 8.93, 18.384], [10.004, 3.239, 24.046], [6.502, 6.049, 23.99], [4.936, 2.462, 18.242], [8.254, 2.093, 23.615], [1.276, 6.232, 19.865], [8.253, 8.811, 22.231], [3.002, 0.794, 23.984], [4.753, 2.089, 23.616], [9.868, 3.934, 18.306], [2.895, 10.109, 20.296], [4.659, 10.388, 18.479], [10.063, 2.764, 13.904], [3.531, 4.124, 15.066], [11.179, 6.872, 16.381], [1.746, 7.468, 15.094], [8.891, 0.53, 15.182], [10.404, 5.106, 16.462], [8.143, 5.108, 18.394], [1.062, 10.267, 18.246], [4.856, 4.972, 18.534], [1.27, 4.534, 18.678], [2.564, 1.856, 17.499], [8.058, 1.446, 16.462], [1.365, 5.334, 10.017], [1.115, 0.25, 15.117], [10.297, 0.994, 13.935], [6.318, 8.789, 19.166], [10.329, 2.413, 16.785], [3.178, 9.35, 13.401], [1.089, 1.013, 16.774], [2.261, 9.165, 14.941], [6.396, 0.738, 16.496], [10.676, 3.795, 15.184], [9.902, 8.135, 16.684]]}, "run_times": ["melt and quench of 2 cells with the learned potential PET-MAD, 64 runs (167 atoms): 2,090 to 6,713 s each on 4 vCPUs (AMD EPYC, Intel Xeon).", "r²SCAN relaxation, 127 runs (167 atoms): 114 to 1,337 s each on 16 vCPUs (AMD EPYC, Intel Xeon).", "HSE06 single point, 4 runs (167 atoms): 432 to 1,443 s each on 16 vCPUs (AMD EPYC, Intel Xeon)."]}